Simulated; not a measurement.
{"formula": "LaCu4", "space_group": "I4/mmm", "property": "plasma frequency and Fermi velocity", "method": {"name": "r²SCAN", "program": "The DFT code and BoltzTraP2 26.3.1", "known_error": "In our tests on 28 metals, its plasma frequencies missed the measured ones by 13% in the median and were mostly too high, most of all in the magnets Fe and FeSn, at 1.7 and 2.6 times the measured."}, "notes": ["BoltzTraP2 interpolated the bands from 264 irreducible k-points. The sums over the Fermi surface are at 300 K, without spin–orbit coupling. The plasma frequency is Drude's, unscreened. All electrons are taken to have one mean free path λ, which isn't calculated. Correlations that make electrons heavier are left out."], "caution": "The crystal's structure or ground state is in some doubt; see the notes after the results.", "values": {"plasma_frequency_eV": 5.35, "rms_fermi_velocity_1e5_m_per_s": 6.13, "resistivity_times_mean_free_path_1e-16_ohm_m2": 11.1, "lowest_plasma_frequency_eV": 5.22, "highest_plasma_frequency_eV": 5.42, "resistivity_times_mean_free_path_along_best_axis_1e-16_ohm_m2": 10.9, "resistivity_times_mean_free_path_along_worst_axis_1e-16_ohm_m2": 11.5}, "structure": {"cell": {"a": 4.159, "c": 9.834}, "sites": [["La", "2a", 0, 0, 0], ["Cu", "4d", 0, 0.5, 0.25], ["Cu", "4e", 0, 0, 0.3773]], "relaxed_in": "r²SCAN", "starting_structure": "a calculated one from the Alexandria database"}, "ground_state": {"method": "r²SCAN", "program": "dft", "energy_above_hull_meV_per_atom": 53, "magnetic_order": "none"}, "notes_on_the_results": {"notes": ["The plasma frequency is 5.42 eV in the ab plane and 5.22 along c, with a root mean square of 5.35. On their own k-mesh, these sums have 0.50 states per eV and atom at the Fermi level.", "The resistivity times λ is 10.9 × 10⁻¹⁶ Ω m² in the ab plane and 11.5 along c, with a harmonic mean of 11.1.", "The remaining notes are on the crystal's structure and ground state.", "Another structure of this formula, a measured one (COD 1524922) in space group I-4m2, lies 45 meV per atom below the crystal."]}, "run_times": {"this_property": ["r²SCAN single point with band energies, 3 runs (5 atoms, 512 k-points): from 11 s (bands at 89 k-points) to 22 s (bands at 320 k-points) on 4 vCPUs (Intel Xeon), summing to 50 s.", "BoltzTraP2, band interpolation and Boltzmann transport, 2 runs (5 atoms, 4 bands): 8 s (89 irreducible k-points) and 8 s (264 irreducible k-points) on 4 vCPUs (AMD EPYC).", "Together these used 4.4 vCPU-minutes."]}}